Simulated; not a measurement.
{"formula": "RbEuAsS3", "space_group": "P2_1/c", "property": "band gap", "method": {"name": "HSE06, without phonons or spin–orbit coupling", "program": "our DFT code", "known_error": "In our tests on three rock-salt chalcogenides of divalent europium, HSE06's gap was 1 to 1.5 eV narrower than the measured one, and we have no test on its other compounds."}, "notes": ["The least direct gap is taken within one spin.", "With divalent europium this gap depends on the code: VASP's is usually about 0.3 eV narrower than our DFT code's.", "HSE06's band edges were sought on its k-mesh, at points where the ground state's bands lie at or near their edges, and where its own levels pointed to a narrower gap. So a place that symmetry doesn't fix is usually taken from those bands, and is only rough.", "HSE06 with spin–orbit coupling isn't set up here for magnets.", "Coordinates of k are in the reciprocal axes of the conventional cell.", "The remaining notes are on the crystal's structure and ground state.", "r²SCAN can make the volume of a compound of divalent Eu 5% too small.", "r²SCAN puts europium's filled 4f states too high, so the real gap may be much wider than r²SCAN's.", "r²SCAN+rVV10 can choose the wrong magnetic order, or give one to a crystal that really has none."], "caution": "The crystal's structure or ground state is in some doubt; see the notes after the results.", "values": {"band_gap_eV": 2.06, "gap_type": "indirect, but nearly direct", "valence_top_at": "Γ", "conduction_bottom_at": "near k = (0.36, 0.18, 0.15)", "least_direct_gap_eV": 2.08, "least_direct_gap_at": "near k = (0.36, 0.18, 0.15)", "band_gap_with_spin_orbit_eV": null}, "measured": ["Measured: band gap 2.0 eV."], "structure": {"cell": {"a": 9.066, "b": 8.265, "c": 8.678, "beta": 105.01}, "sites": [["Rb", "4e", 0.0928, 0.0725, 0.2245], ["Eu", "4e", 0.4352, 0.7175, 0.467], ["As", "4e", 0.2742, 0.0499, 0.6455], ["S", "4e", 0.166, 0.6907, 0.072], ["S", "4e", 0.2521, 0.0859, 0.8946], ["S", "4e", 0.4708, 0.0181, 0.2821]], "relaxed_in": "r²SCAN+rVV10", "starting_structure": "a measured one from the Crystallography Open Database"}, "ground_state": {"method": "r²SCAN+rVV10", "program": "our DFT code", "energy_above_hull_meV_per_atom": 12, "band_gap_eV": 0.46, "magnetic_order": "ferromagnetic", "kind_of_order_is_decided_in_this_method": false}, "notes_on_the_results": {"notes": ["Both edges belong to the majority spin.", "The remaining notes are on the crystal's structure and ground state.", "The magnetic order is undecided, since the lowest states are too close to rank with confidence."]}, "run_times": {"this_property": ["Our DFT code, HSE06 single point with band energies (24 atoms, 18 k-points, bands at 8 k-points, spin-polarised): 85 s on 32 vCPUs (AMD EPYC)."]}}